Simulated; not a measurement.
{"series": "added F (2 for each (1×1) cell), on bare bcc (100) faces of the class: metal", "what_changes": "the material, and with it the slab's cell and thickness", "about": "These values are gathered from the members' own records, and the series may have further members that aren't given here. A pair of members is compared in the methods that have both. The methods disagree on it if two put it in opposite orders, each by more than any stated margin, and it's otherwise too close to tell if one is within that margin. Signs are counted likewise. A percentage is null where the mean size is within the margin. Agreement between methods doesn't show that they're right.", "quantities": [{"quantity": "the mean energy of 1/2 F₂(g) → F(surface), in eV", "methods_and_checks": ["r²SCAN+rVV10, on the lowest structures that a search on learned potentials and DFT's relaxations found. A mean or a change counts from the starting surface. RPBE and rev-vdW-DF2 are single points on the r²SCAN+rVV10 structures and lattice, and of those only rev-vdW-DF2 has dispersion. The cell keeps the untreated lattice, so a modified layer can be strained. Energies have no zero-point, thermal or spin–orbit terms, and none is a barrier. Against measurements, r²SCAN+rVV10 overbound atoms on metals by a mean 12% of their bonds (28% for halogens), where RPBE erred by 5%, and its shifts of levels were off by 38%. Both missed our marks."], "members": [{"member": "bare Mo(100), at 20.2 per nm²", "note": "Back bonds broken in the cell: 6. Added atoms that lie beneath a neighbour: 3. Atoms other than H, N, O, S and halogens that lie over 1.2 Å from the starting places that they best match: 1 Mo (up to 3.8 Å; 1 lifted by over 1.5 Å, and at most 3.2). New bonds among the surface's own atoms: 1 Mo–Mo. Its own record lists a doubt.", "r²SCAN+rVV10": -3.95, "RPBE": -3.34, "rev-vdW-DF2": -3.68}, {"member": "bare Nb(100), at 18.4 per nm²", "note": "The added atoms lie on the surface, and break none of its back bonds. Its own record lists a doubt.", "r²SCAN+rVV10": -4.74, "RPBE": -3.96, "rev-vdW-DF2": -4.39}, {"member": "bare W(100), at 20.0 per nm²", "note": "Back bonds broken in the cell: 6. Added atoms that lie beneath a neighbour: 3. Atoms other than H, N, O, S and halogens that lie over 1.2 Å from the starting places that they best match: 1 W (up to 3.7 Å; 1 lifted by over 1.5 Å, and at most 3.2). These changes count from a shifted, turned or mirrored copy of the starting surface, which is nearer to this structure. Its own record lists a doubt.", "r²SCAN+rVV10": -4.1, "RPBE": -3.5, "rev-vdW-DF2": -3.82}], "agreement": {"margin": 0.03, "all methods": {"on_each_member's_sign": {"agree": 3, "disagree": 0}, "on_each_pair's_order": {"agree": 3, "disagree": 0}}, "RPBE against r²SCAN+rVV10": {"on_each_member's_sign": {"agree": 3, "disagree": 0}, "on_each_pair's_order": {"agree": 3, "disagree": 0}, "mean_difference": 0.663, "mean_absolute_difference_as_percent_of_the_mean_size": 15.6, "mean_absolute_difference_in_changes_between_members_as_percent_of_their_mean_size": 22.8}, "rev-vdW-DF2 against r²SCAN+rVV10": {"on_each_member's_sign": {"agree": 3, "disagree": 0}, "on_each_pair's_order": {"agree": 3, "disagree": 0}, "mean_difference": 0.3, "mean_absolute_difference_as_percent_of_the_mean_size": 7.0, "mean_absolute_difference_in_changes_between_members_as_percent_of_their_mean_size": 10.1}}}, {"quantity": "the change of the work function, in eV", "methods_and_checks": [{"for": ["bare Mo(100), at 20.2 per nm²", "bare W(100), at 20.0 per nm²"], "about": "r²SCAN+rVV10, on the lowest structures that a search on learned potentials and DFT's relaxations found. A mean or a change counts from the starting surface. RPBE and rev-vdW-DF2 are single points on the r²SCAN+rVV10 structures and lattice, and of those only rev-vdW-DF2 has dispersion. The cell keeps the untreated lattice, so a modified layer can be strained. Energies have no zero-point, thermal or spin–orbit terms, and none is a barrier. Against measurements, r²SCAN+rVV10 overbound atoms on metals by a mean 12% of their bonds (28% for halogens), where RPBE erred by 5%, and its shifts of levels were off by 38%. Both missed our marks. A rebuilt layer's shift of levels depends on the structure that its search ended in, which all the methods share. In 76 such layers a second search moved it by a mean 22% (0.24 eV) in r²SCAN+rVV10, and by up to 2 eV, with a change of sign. It moved 78 plain overlayers' shifts by a mean 4%, and seven of those by 0.05 to 0.5 eV."}, {"for": ["bare Nb(100), at 18.4 per nm²"], "about": "r²SCAN+rVV10, on the lowest structures that a search on learned potentials and DFT's relaxations found. A mean or a change counts from the starting surface. RPBE and rev-vdW-DF2 are single points on the r²SCAN+rVV10 structures and lattice, and of those only rev-vdW-DF2 has dispersion. The cell keeps the untreated lattice, so a modified layer can be strained. Energies have no zero-point, thermal or spin–orbit terms, and none is a barrier. Against measurements, r²SCAN+rVV10 overbound atoms on metals by a mean 12% of their bonds (28% for halogens), where RPBE erred by 5%, and its shifts of levels were off by 38%. Both missed our marks."}], "members": [{"member": "bare Mo(100), at 20.2 per nm²", "note": "Its own record lists a doubt.", "r²SCAN+rVV10": 2.28, "RPBE": 2.14, "rev-vdW-DF2": 1.99}, {"member": "bare Nb(100), at 18.4 per nm²", "note": "Its own record lists a doubt.", "r²SCAN+rVV10": 2.14, "RPBE": 2.06, "rev-vdW-DF2": 2.0}, {"member": "bare W(100), at 20.0 per nm²", "note": "Its own record lists a doubt.", "r²SCAN+rVV10": 1.54, "RPBE": 1.49, "rev-vdW-DF2": 1.48}], "agreement": {"margin": 0.03, "all methods": {"on_each_member's_sign": {"agree": 3, "disagree": 0}, "on_each_pair's_order": {"agree": 2, "disagree": 0, "too_close_to_tell": 1}}, "RPBE against r²SCAN+rVV10": {"on_each_member's_sign": {"agree": 3, "disagree": 0}, "on_each_pair's_order": {"agree": 3, "disagree": 0}, "mean_difference": -0.09, "mean_absolute_difference_as_percent_of_the_mean_size": 4.5, "mean_absolute_difference_in_changes_between_members_as_percent_of_their_mean_size": 12.2}, "rev-vdW-DF2 against r²SCAN+rVV10": {"on_each_member's_sign": {"agree": 3, "disagree": 0}, "on_each_pair's_order": {"agree": 2, "disagree": 0, "too_close_to_tell": 1}, "mean_difference": -0.163, "mean_absolute_difference_as_percent_of_the_mean_size": 8.2, "mean_absolute_difference_in_changes_between_members_as_percent_of_their_mean_size": 31.1}}}]}